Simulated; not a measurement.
{"material": "amorphous Si₁O₀.₈N₀.₈ on 3C-SiC", "family": "amorphous insulators on silicon, germanium and other cubic channels", "design": {"channel": "3C-SiC", "host": "Si", "guest": null, "share": 0.2, "nitrogen": 0.5}, "what": "one periodic stack of amorphous Si₁O₀.₈N₀.₈ and 3C-SiC(001), with two interfaces", "formula": "C60N40O40Si110", "method": "A stack is periodic, with two abrupt interfaces on 3C-SiC(001), and has no native oxide, interlayer, hydrogen or fixed charge. Both of the channel's faces end in Si. The insulator has just enough extra anions to take the electrons of the faces' cut bonds. The insulator was melted and quenched between the faces by the learned potential PET-MAD, with every mass set to 25 u, under restraints that keep the channel whole, its back bonds free of anions, the anions apart and the film unpolarised. Then r²SCAN relaxed it for up to about eight steps at one k-point, with the channel's inner planes held, and lined up the two sides by the potentials at their atoms. The insulator's edges are medians over 5 cells of the glass alone, which PET-MAD quenched and r²SCAN relaxed. They are from PBE0 with 1/ε∞ of exact exchange, in one snapshot of PET-MAD's zero-point and 300 K vibrations. The channel's edges are HSE06's at r²SCAN's lattice, with the valence edge raised as spin–orbit coupling raises r²SCAN's. The code is our DFT code, but for the channel's lattice and spin–orbit shift and the glass's ε∞, which are VASP's.", "check_against_measurements": {"summary": "This method failed its check, against internal photoemission from one group on 12 channels and photoemission from seven groups on silicon. Between channels, a change in the insulator's conduction edge over the channel's valence edge was 0.68 eV off (root mean square), where 0.5 was allowed and predicting no change gives 0.70. A change of insulator was 0.69 eV off for electrons, against 0.64, and 0.87 for holes, against 0.92. Without silica, both were about twice as far off as predicting no change. Against internal photoemission, the conduction edges of insulators other than silica lay 0.5 eV too low on silicon, on average, and 0.5 eV too high on germanium. Barriers for holes were 0.7 eV too high on average, and Al₂O₃'s and HfO₂'s on silicon 0.9 to 2.3 eV too high. Nine of the alloy channels weren't compared, SiGe among them. The channel's gap, which the barrier for electrons subtracts, is unchecked, as are the density, the permittivity and the bonds.", "properties": {}}, "caveats": ["The potential feels no long-range field, and it sets where the ions near the interface end up, and so the interface's dipole. Melting eight pairs again in r²SCAN moved their mean barriers by up to 0.7 eV, and the standard errors leave that out.", "A stack has a gap if r²SCAN gives it over 0.3 eV at its one k-point. The others are averaged in, and the mean is unsound if they are the majority.", "By our own rule, a cell is partly crystallised if its cations' strongest Bragg peak is over half a perfect crystal's. Glassy ones have 0.15 to 0.4 of it, and some lie between.", "The hybrid's gaps of these glasses can miss those of real films by about 2 eV either way. Silica's is 9.9 eV against a measured 8.9 (Afanas'ev and Stesmans, 2000)."], "against_photoemission": "This very pair wasn't compared. In the check's SiO₂ on 3C-SiC, the insulator's conduction edge over the channel's valence edge is within 0.1 eV of one group's measured value, and the barrier for holes is 1.09 eV above what follows from that group's gap of the insulator. Nitrogen moves the valence edge, and this design may miss by another amount.", "this_stack": {"electron_barrier_ev": 3.345, "hole_barrier_ev": 0.861, "r2scan_gap_at_one_k_point_ev": 1.18}, "mean_of_all_stacks": {"electron_barrier_ev": 3.466, "hole_barrier_ev": 0.74, "percent_with_a_gap": 80.0}, "partly_crystallised": false, "strongest_bragg_peak_of_the_cations": 0.207, "mean_atom_of_the_channel_faces": {"bonds_to_insulator_anions": 2.0, "bonds_to_insulator_cations": 0.1, "bonds_along_the_face": 0.0, "share_with_under_four_bonds": 0.0}, "largest_force_left_ev_angstrom": 0.116, "quench_ps": 13.8, "structure_from_learned_potential": {"lattice_angstrom": [[8.708, 4.354, 0.0], [-4.354, 8.708, 0.0], [0.0, 0.0, 31.377]], "sites_fractional": [["Si", 0.0158, 0.0008, 0.4109], ["Si", 0.3071, 0.099, 0.415], ["Si", 0.2064, 0.3989, 0.4151], ["Si", 0.4988, 0.4985, 0.4166], ["Si", 0.3683, 0.7823, 0.4191], ["Si", 0.7266, 0.8996, 0.4199], ["Si", 0.6017, 0.2005, 0.4157], ["Si", 0.8913, 0.2955, 0.4135], ["Si", 0.7886, 0.6016, 0.4172], ["Si", 0.0819, 0.6967, 0.4141], ["C", 0.2526, 0.2497, 0.3807], ["C", 0.3511, 0.9438, 0.3838], ["C", 0.4402, 0.6459, 0.3823], ["C", 0.5518, 0.3504, 0.3815], ["C", 0.6506, 0.0446, 0.385], ["C", 0.7469, 0.7507, 0.3811], ["C", 0.8476, 0.4515, 0.383], ["C", 0.9504, 0.1511, 0.3797], ["C", 0.0514, 0.8473, 0.3781], ["C", 0.144, 0.5449, 0.3826], ["Si", 0.1014, 0.2012, 0.3458], ["Si", 0.202, 0.8986, 0.346], ["Si", 0.2962, 0.5979, 0.3465], ["Si", 0.4022, 0.3009, 0.3463], ["Si", 0.5012, 0.9954, 0.3484], ["Si", 0.5954, 0.7007, 0.3477], ["Si", 0.6991, 0.4007, 0.3466], ["Si", 0.7986, 0.098, 0.3467], ["Si", 0.897, 0.7994, 0.3459], ["Si", 0.9967, 0.4982, 0.3467], ["C", 0.15, 0.05, 0.3122], ["C", 0.45, 0.15, 0.3122], ["C", 0.35, 0.45, 0.3122], ["C", 0.65, 0.55, 0.3122], ["C", 0.55, 0.85, 0.3122], ["C", 0.85, 0.95, 0.3122], ["C", 0.75, 0.25, 0.3122], ["C", 0.05, 0.35, 0.3122], ["C", 0.95, 0.65, 0.3122], ["C", 0.25, 0.75, 0.3122], ["Si", 0.0, 0.0, 0.2775], ["Si", 0.3, 0.1, 0.2775], ["Si", 0.2, 0.4, 0.2775], ["Si", 0.5, 0.5, 0.2775], ["Si", 0.4, 0.8, 0.2775], ["Si", 0.7, 0.9, 0.2775], ["Si", 0.6, 0.2, 0.2775], ["Si", 0.9, 0.3, 0.2775], ["Si", 0.8, 0.6, 0.2775], ["Si", 0.1, 0.7, 0.2775], ["C", 0.25, 0.25, 0.2428], ["C", 0.35, 0.95, 0.2428], ["C", 0.45, 0.65, 0.2428], ["C", 0.55, 0.35, 0.2428], ["C", 0.65, 0.05, 0.2428], ["C", 0.75, 0.75, 0.2428], ["C", 0.85, 0.45, 0.2428], ["C", 0.95, 0.15, 0.2428], ["C", 0.05, 0.85, 0.2428], ["C", 0.15, 0.55, 0.2428], ["Si", 0.1, 0.2, 0.2082], ["Si", 0.2, 0.9, 0.2082], ["Si", 0.3, 0.6, 0.2082], ["Si", 0.4, 0.3, 0.2082], ["Si", 0.5, 1.0, 0.2082], ["Si", 0.6, 0.7, 0.2082], ["Si", 0.7, 0.4, 0.2082], ["Si", 0.8, 0.1, 0.2082], ["Si", 0.9, 0.8, 0.2082], ["Si", 1.0, 0.5, 0.2082], ["C", 0.15, 0.05, 0.1735], ["C", 0.45, 0.15, 0.1735], ["C", 0.35, 0.45, 0.1735], ["C", 0.65, 0.55, 0.1735], ["C", 0.55, 0.85, 0.1735], ["C", 0.85, 0.95, 0.1735], ["C", 0.75, 0.25, 0.1735], ["C", 0.05, 0.35, 0.1735], ["C", 0.95, 0.65, 0.1735], ["C", 0.25, 0.75, 0.1735], ["Si", 0.0, 0.0, 0.1388], ["Si", 0.3, 0.1, 0.1388], ["Si", 0.2, 0.4, 0.1388], ["Si", 0.5, 0.5, 0.1388], ["Si", 0.4, 0.8, 0.1388], ["Si", 0.7, 0.9, 0.1388], ["Si", 0.6, 0.2, 0.1388], ["Si", 0.9, 0.3, 0.1388], ["Si", 0.8, 0.6, 0.1388], ["Si", 0.1, 0.7, 0.1388], ["C", 0.25, 0.25, 0.1041], ["C", 0.35, 0.95, 0.1041], ["C", 0.45, 0.65, 0.1041], ["C", 0.55, 0.35, 0.1041], ["C", 0.65, 0.05, 0.1041], ["C", 0.75, 0.75, 0.1041], ["C", 0.85, 0.45, 0.1041], ["C", 0.95, 0.15, 0.1041], ["C", 0.05, 0.85, 0.1041], ["C", 0.15, 0.55, 0.1041], ["Si", 0.1016, 0.2064, 0.0685], ["Si", 0.2008, 0.9033, 0.0706], ["Si", 0.2996, 0.6009, 0.0697], ["Si", 0.3953, 0.3014, 0.0667], ["Si", 0.4988, 0.0001, 0.0689], ["Si", 0.601, 0.6981, 0.0697], ["Si", 0.699, 0.4007, 0.0692], ["Si", 0.7984, 0.1038, 0.0692], ["Si", 0.8975, 0.806, 0.0702], ["Si", 0.9979, 0.5054, 0.0699], ["C", 0.1504, 0.0533, 0.0355], ["C", 0.4434, 0.1497, 0.0311], ["C", 0.3452, 0.4574, 0.0301], ["C", 0.6489, 0.5476, 0.0339], ["C", 0.5534, 0.8482, 0.0359], ["C", 0.8502, 0.9562, 0.0345], ["C", 0.7475, 0.2534, 0.0333], ["C", 0.0491, 0.3623, 0.0329], ["C", 0.9453, 0.658, 0.0358], ["C", 0.2524, 0.7527, 0.0366], ["Si", 0.9991, 0.0147, 0.0009], ["Si", 0.2978, 0.0685, 0.9971], ["Si", 0.1814, 0.4443, 0.9959], ["Si", 0.503, 0.4992, 0.9965], ["Si", 0.4091, 0.785, 0.0015], ["Si", 0.7011, 0.9029, 0.0011], ["Si", 0.598, 0.1987, 0.9984], ["Si", 0.8962, 0.3105, 0.9995], ["Si", 0.7994, 0.6039, 0.0003], ["Si", 0.0933, 0.7259, 0.0051], ["N", 0.8855, 0.9495, 0.4414], ["O", 0.6709, 0.2917, 0.6803], ["O", 0.5148, 0.7385, 0.6252], ["Si", 0.1927, 0.39, 0.8909], ["N", 0.9625, 0.7607, 0.8188], ["N", 0.0885, 0.2581, 0.883], ["Si", 0.8455, 0.1263, 0.5372], ["Si", 0.4789, 0.2293, 0.7617], ["N", 0.3675, 0.9237, 0.9728], ["Si", 0.4837, 0.965, 0.7316], ["Si", 0.1024, 0.8534, 0.6465], ["N", 0.741, 0.7491, 0.9704], ["Si", 0.6825, 0.0524, 0.8021], ["Si", 0.5304, 0.218, 0.6661], ["N", 0.1375, 0.5996, 0.9701], ["O", 0.3666, 0.1503, 0.792], ["O", 0.5818, 0.8781, 0.9162], ["Si", 0.5082, 0.3181, 0.9132], ["Si", 0.3019, 0.7359, 0.7479], ["Si", 0.528, 0.5273, 0.7687], ["N", 0.4512, 0.1619, 0.4455], ["O", 0.6291, 0.5349, 0.7272], ["O", 0.2825, 0.0359, 0.5604], ["Si", 0.9864, 0.7401, 0.7637], ["O", 0.1464, 0.6904, 0.761], ["Si", 0.8879, 0.6401, 0.6421], ["N", 0.7543, 0.7024, 0.6714], ["N", 0.6365, 0.5615, 0.4459], ["O", 0.8522, 0.5231, 0.8582], ["O", 0.6153, 0.9563, 0.765], ["N", 0.4783, 0.1352, 0.7135], ["Si", 0.0073, 0.0557, 0.7182], ["O", 0.046, 0.8662, 0.9788], ["Si", 0.292, 0.1957, 0.5499], ["N", 0.647, 0.4931, 0.8081], ["O", 0.2177, 0.7446, 0.44], ["O", 0.131, 0.9981, 0.8174], ["O", 0.8621, 0.7075, 0.5946], ["O", 0.9663, 0.7168, 0.9048], ["O", 0.1801, 0.3541, 0.9513], ["O", 0.8797, 0.6329, 0.7437], ["N", 0.356, 0.4327, 0.4474], ["N", 0.541, 0.3468, 0.9673], ["O", 0.4215, 0.5058, 0.5923], ["O", 0.4379, 0.3895, 0.7583], ["Si", 0.9762, 0.9395, 0.8075], ["Si", 0.3882, 0.7721, 0.6619], ["Si", 0.9196, 0.8468, 0.5705], ["N", 0.7045, 0.8194, 0.4704], ["O", 0.6282, 0.6358, 0.8912], ["N", 0.9681, 0.1511, 0.5064], ["Si", 0.2459, 0.8823, 0.5817], ["N", 0.1261, 0.154, 0.7474], ["Si", 0.4528, 0.6595, 0.5692], ["N", 0.3157, 0.7505, 0.5585], ["N", 0.6438, 0.2185, 0.7856], ["O", 0.1098, 0.4426, 0.7182], ["N", 0.8092, 0.9961, 0.5699], ["O", 0.6562, 0.0511, 0.978], ["O", 0.8491, 0.4582, 0.9751], ["N", 0.9604, 0.168, 0.9696], ["Si", 0.2332, 0.0542, 0.7788], ["Si", 0.6062, 0.7249, 0.9344], ["N", 0.3027, 0.6624, 0.6966], ["N", 0.4538, 0.2607, 0.5318], ["Si", 0.6427, 0.8254, 0.6602], ["O", 0.0505, 0.3293, 0.442], ["N", 0.2316, 0.2477, 0.5012], ["O", 0.8432, 0.0367, 0.8165], ["N", 0.2148, 0.0913, 0.9472], ["Si", 0.1204, 0.6645, 0.9196], ["O", 0.9462, 0.8116, 0.5208], ["Si", 0.6866, 0.5135, 0.8616], ["N", 0.5087, 0.8446, 0.6945], ["Si", 0.8343, 0.2994, 0.6674], ["N", 0.2748, 0.8747, 0.6378], ["N", 0.7251, 0.9694, 0.6546], ["O", 0.3617, 0.9753, 0.8819], ["Si", 0.8785, 0.8075, 0.4747], ["N", 0.5803, 0.1636, 0.6114], ["O", 0.4578, 0.7835, 0.4614], ["Si", 0.5823, 0.2389, 0.5641], ["N", 0.4729, 0.6528, 0.9668], ["O", 0.7496, 0.249, 0.4398], ["O", 0.1945, 0.4821, 0.6406], ["O", 0.0471, 0.9795, 0.6746], ["N", 0.1338, 0.5513, 0.8773], ["Si", 0.321, 0.4057, 0.619], ["N", 0.9356, 0.6631, 0.4453], ["Si", 0.7746, 0.5774, 0.7072], ["Si", 0.2799, 0.9428, 0.9257], ["O", 0.6012, 0.0117, 0.8444], ["O", 0.4102, 0.3258, 0.655], ["O", 0.7267, 0.2429, 0.54], ["O", 0.6357, 0.3742, 0.8846], ["O", 0.8464, 0.2136, 0.622], ["Si", 0.7466, 0.0758, 0.6166], ["N", 0.9107, 0.3636, 0.7765], ["N", 0.574, 0.6406, 0.533], ["O", 0.4249, 0.656, 0.7749], ["N", 0.3231, 0.9148, 0.7535], ["N", 0.969, 0.9145, 0.7521], ["Si", 0.7522, 0.3566, 0.7895], ["N", 0.8601, 0.4756, 0.6672], ["N", 0.1529, 0.0624, 0.4414], ["N", 0.0443, 0.6913, 0.6634], ["O", 0.2481, 0.2898, 0.5893], ["N", 0.9288, 0.2116, 0.7035], ["N", 0.069, 0.885, 0.5935], ["Si", 0.0948, 0.1867, 0.476], ["Si", 0.5226, 0.0052, 0.8884], ["Si", 0.5858, 0.6966, 0.4841], ["O", 0.2133, 0.7984, 0.9134], ["Si", 0.9736, 0.6363, 0.859], ["O", 0.3643, 0.3806, 0.8932], ["Si", 0.0926, 0.2054, 0.933], ["Si", 0.026, 0.3083, 0.7398], ["O", 0.5253, 0.1537, 0.9112], ["Si", 0.1566, 0.5641, 0.6839], ["Si", 0.3884, 0.2882, 0.4801]]}, "structure_after_r2scan": {"lattice_angstrom": [[8.708, 4.354, 0.0], [-4.354, 8.708, 0.0], [0.0, 0.0, 31.377]], "sites_fractional": [["Si", 0.017, 0.0006, 0.4116], ["Si", 0.3088, 0.0985, 0.4151], ["Si", 0.2078, 0.3979, 0.4154], ["Si", 0.4998, 0.497, 0.4168], ["Si", 0.3716, 0.7817, 0.4194], ["Si", 0.7281, 0.8983, 0.4203], ["Si", 0.6037, 0.1997, 0.4157], ["Si", 0.8935, 0.2947, 0.414], ["Si", 0.7906, 0.601, 0.4174], ["Si", 0.0847, 0.6963, 0.4144], ["C", 0.2532, 0.2494, 0.3808], ["C", 0.3526, 0.943, 0.3839], ["C", 0.4413, 0.6453, 0.3824], ["C", 0.5529, 0.3494, 0.3814], ["C", 0.6521, 0.0436, 0.385], ["C", 0.7478, 0.7502, 0.3812], ["C", 0.8495, 0.4504, 0.3832], ["C", 0.9518, 0.1507, 0.3801], ["C", 0.0524, 0.8473, 0.3784], ["C", 0.1453, 0.5442, 0.3826], ["Si", 0.102, 0.2012, 0.3461], ["Si", 0.2025, 0.8983, 0.3464], ["Si", 0.2971, 0.5982, 0.3468], ["Si", 0.4027, 0.3008, 0.3465], ["Si", 0.5019, 0.9954, 0.3486], ["Si", 0.5962, 0.7005, 0.348], ["Si", 0.7, 0.4005, 0.3469], ["Si", 0.7998, 0.0979, 0.3471], ["Si", 0.8977, 0.7997, 0.3462], ["Si", 0.9976, 0.4981, 0.347], ["C", 0.15, 0.05, 0.3122], ["C", 0.45, 0.15, 0.3122], ["C", 0.35, 0.45, 0.3122], ["C", 0.65, 0.55, 0.3122], ["C", 0.55, 0.85, 0.3122], ["C", 0.85, 0.95, 0.3122], ["C", 0.75, 0.25, 0.3122], ["C", 0.05, 0.35, 0.3122], ["C", 0.95, 0.65, 0.3122], ["C", 0.25, 0.75, 0.3122], ["Si", 0.0, 0.0, 0.2775], ["Si", 0.3, 0.1, 0.2775], ["Si", 0.2, 0.4, 0.2775], ["Si", 0.5, 0.5, 0.2775], ["Si", 0.4, 0.8, 0.2775], ["Si", 0.7, 0.9, 0.2775], ["Si", 0.6, 0.2, 0.2775], ["Si", 0.9, 0.3, 0.2775], ["Si", 0.8, 0.6, 0.2775], ["Si", 0.1, 0.7, 0.2775], ["C", 0.25, 0.25, 0.2428], ["C", 0.35, 0.95, 0.2428], ["C", 0.45, 0.65, 0.2428], ["C", 0.55, 0.35, 0.2428], ["C", 0.65, 0.05, 0.2428], ["C", 0.75, 0.75, 0.2428], ["C", 0.85, 0.45, 0.2428], ["C", 0.95, 0.15, 0.2428], ["C", 0.05, 0.85, 0.2428], ["C", 0.15, 0.55, 0.2428], ["Si", 0.1, 0.2, 0.2082], ["Si", 0.2, 0.9, 0.2082], ["Si", 0.3, 0.6, 0.2082], ["Si", 0.4, 0.3, 0.2082], ["Si", 0.5, 1.0, 0.2082], ["Si", 0.6, 0.7, 0.2082], ["Si", 0.7, 0.4, 0.2082], ["Si", 0.8, 0.1, 0.2082], ["Si", 0.9, 0.8, 0.2082], ["Si", 1.0, 0.5, 0.2082], ["C", 0.15, 0.05, 0.1735], ["C", 0.45, 0.15, 0.1735], ["C", 0.35, 0.45, 0.1735], ["C", 0.65, 0.55, 0.1735], ["C", 0.55, 0.85, 0.1735], ["C", 0.85, 0.95, 0.1735], ["C", 0.75, 0.25, 0.1735], ["C", 0.05, 0.35, 0.1735], ["C", 0.95, 0.65, 0.1735], ["C", 0.25, 0.75, 0.1735], ["Si", 0.0, 0.0, 0.1388], ["Si", 0.3, 0.1, 0.1388], ["Si", 0.2, 0.4, 0.1388], ["Si", 0.5, 0.5, 0.1388], ["Si", 0.4, 0.8, 0.1388], ["Si", 0.7, 0.9, 0.1388], ["Si", 0.6, 0.2, 0.1388], ["Si", 0.9, 0.3, 0.1388], ["Si", 0.8, 0.6, 0.1388], ["Si", 0.1, 0.7, 0.1388], ["C", 0.25, 0.25, 0.1041], ["C", 0.35, 0.95, 0.1041], ["C", 0.45, 0.65, 0.1041], ["C", 0.55, 0.35, 0.1041], ["C", 0.65, 0.05, 0.1041], ["C", 0.75, 0.75, 0.1041], ["C", 0.85, 0.45, 0.1041], ["C", 0.95, 0.15, 0.1041], ["C", 0.05, 0.85, 0.1041], ["C", 0.15, 0.55, 0.1041], ["Si", 0.1018, 0.2055, 0.0685], ["Si", 0.2011, 0.9028, 0.0705], ["Si", 0.2995, 0.6007, 0.0696], ["Si", 0.3959, 0.3011, 0.0669], ["Si", 0.4988, 0.9994, 0.0688], ["Si", 0.6014, 0.6977, 0.0697], ["Si", 0.6995, 0.4003, 0.0692], ["Si", 0.7986, 0.1029, 0.0691], ["Si", 0.8981, 0.8049, 0.0701], ["Si", 0.9983, 0.5045, 0.0699], ["C", 0.1508, 0.0527, 0.0356], ["C", 0.4436, 0.1493, 0.0314], ["C", 0.3455, 0.4566, 0.0307], ["C", 0.6496, 0.5469, 0.0344], ["C", 0.554, 0.8475, 0.0362], ["C", 0.8508, 0.9549, 0.0348], ["C", 0.7482, 0.2526, 0.0338], ["C", 0.0496, 0.3609, 0.0334], ["C", 0.9463, 0.6568, 0.0362], ["C", 0.2532, 0.7523, 0.0367], ["Si", 0.9996, 0.013, 0.0011], ["Si", 0.2985, 0.0678, 0.9974], ["Si", 0.1829, 0.4413, 0.9968], ["Si", 0.5036, 0.4982, 0.9971], ["Si", 0.4107, 0.7843, 0.0018], ["Si", 0.7021, 0.9014, 0.0014], ["Si", 0.5987, 0.1978, 0.9991], ["Si", 0.8968, 0.3093, 0.9999], ["Si", 0.8005, 0.6026, 0.0009], ["Si", 0.0942, 0.7234, 0.0054], ["N", 0.8866, 0.949, 0.4422], ["O", 0.6836, 0.2824, 0.682], ["O", 0.5278, 0.7323, 0.6269], ["Si", 0.1984, 0.3868, 0.8908], ["N", 0.9727, 0.7548, 0.8193], ["N", 0.0936, 0.256, 0.8838], ["Si", 0.8539, 0.1222, 0.5392], ["Si", 0.491, 0.2211, 0.763], ["N", 0.3704, 0.9239, 0.9735], ["Si", 0.4949, 0.957, 0.7331], ["Si", 0.1143, 0.8463, 0.647], ["N", 0.7418, 0.7469, 0.9714], ["Si", 0.6943, 0.0456, 0.8034], ["Si", 0.5418, 0.2114, 0.6676], ["N", 0.1392, 0.596, 0.9708], ["O", 0.3792, 0.1417, 0.7936], ["O", 0.5843, 0.8758, 0.9175], ["Si", 0.5132, 0.3154, 0.9141], ["Si", 0.3131, 0.728, 0.749], ["Si", 0.5395, 0.5192, 0.7698], ["N", 0.4536, 0.1612, 0.4454], ["O", 0.6412, 0.5253, 0.7285], ["O", 0.2946, 0.0281, 0.5608], ["Si", 0.9975, 0.7329, 0.7642], ["O", 0.1576, 0.6824, 0.7623], ["Si", 0.8987, 0.6339, 0.6432], ["N", 0.7666, 0.6963, 0.6729], ["N", 0.6382, 0.5598, 0.4456], ["O", 0.86, 0.52, 0.8609], ["O", 0.6256, 0.9484, 0.767], ["N", 0.4896, 0.1275, 0.7149], ["Si", 0.0201, 0.0488, 0.7188], ["O", 0.0459, 0.8637, 0.9797], ["Si", 0.3015, 0.1882, 0.5507], ["N", 0.6591, 0.4858, 0.8093], ["O", 0.2206, 0.7444, 0.4399], ["O", 0.1425, 0.9918, 0.8188], ["O", 0.8727, 0.7014, 0.5957], ["O", 0.9741, 0.7166, 0.9054], ["O", 0.185, 0.3492, 0.9528], ["O", 0.8904, 0.6248, 0.7449], ["N", 0.3572, 0.4303, 0.4478], ["N", 0.5423, 0.3454, 0.9682], ["O", 0.4343, 0.4969, 0.5928], ["O", 0.4494, 0.3812, 0.7603], ["Si", 0.9884, 0.933, 0.808], ["Si", 0.3999, 0.7651, 0.6631], ["Si", 0.9295, 0.8407, 0.5713], ["N", 0.7076, 0.8164, 0.4707], ["O", 0.6334, 0.6323, 0.8921], ["N", 0.9731, 0.1478, 0.5073], ["Si", 0.2577, 0.8746, 0.5824], ["N", 0.138, 0.1461, 0.7486], ["Si", 0.4614, 0.65, 0.5687], ["N", 0.3263, 0.7428, 0.5591], ["N", 0.6569, 0.2112, 0.7867], ["O", 0.1222, 0.4357, 0.7188], ["N", 0.819, 0.99, 0.5712], ["O", 0.6577, 0.0505, 0.9792], ["O", 0.8497, 0.4569, 0.976], ["N", 0.962, 0.1673, 0.9703], ["Si", 0.2452, 0.0464, 0.7799], ["Si", 0.6086, 0.722, 0.9349], ["N", 0.3137, 0.6556, 0.6977], ["N", 0.4621, 0.2536, 0.5319], ["Si", 0.6523, 0.8169, 0.6613], ["O", 0.0536, 0.3279, 0.4429], ["N", 0.2367, 0.2433, 0.5027], ["O", 0.8547, 0.0281, 0.8179], ["N", 0.2149, 0.087, 0.9475], ["Si", 0.1268, 0.6617, 0.9203], ["O", 0.9505, 0.8075, 0.5211], ["Si", 0.6943, 0.5092, 0.8627], ["N", 0.5195, 0.8356, 0.6964], ["Si", 0.8462, 0.292, 0.6684], ["N", 0.2866, 0.8664, 0.6384], ["N", 0.7326, 0.9626, 0.6561], ["O", 0.3673, 0.9725, 0.8822], ["Si", 0.8815, 0.8061, 0.4751], ["N", 0.5891, 0.1579, 0.6127], ["O", 0.4613, 0.7802, 0.4618], ["Si", 0.5888, 0.2335, 0.5653], ["N", 0.4744, 0.6515, 0.9674], ["O", 0.7514, 0.2487, 0.4397], ["O", 0.2074, 0.4758, 0.6411], ["O", 0.0589, 0.9715, 0.6754], ["N", 0.1401, 0.5483, 0.8783], ["Si", 0.3343, 0.3981, 0.6203], ["N", 0.9384, 0.6628, 0.4452], ["Si", 0.7857, 0.5701, 0.7081], ["Si", 0.285, 0.9414, 0.926], ["O", 0.6129, 0.0079, 0.8462], ["O", 0.4236, 0.3228, 0.6571], ["O", 0.734, 0.237, 0.5415], ["O", 0.6423, 0.3714, 0.8864], ["O", 0.8566, 0.205, 0.6232], ["Si", 0.7546, 0.0687, 0.618], ["N", 0.925, 0.3568, 0.778], ["N", 0.5834, 0.6338, 0.5329], ["O", 0.4353, 0.6471, 0.7762], ["N", 0.3345, 0.9069, 0.7551], ["N", 0.9821, 0.9077, 0.753], ["Si", 0.7656, 0.3496, 0.7902], ["N", 0.8703, 0.4687, 0.6679], ["N", 0.1552, 0.0619, 0.4417], ["N", 0.0561, 0.684, 0.6639], ["O", 0.2625, 0.2789, 0.5914], ["N", 0.943, 0.2054, 0.7043], ["N", 0.0803, 0.8773, 0.5938], ["Si", 0.0997, 0.1845, 0.4772], ["Si", 0.5281, 0.0029, 0.8889], ["Si", 0.5895, 0.6926, 0.4842], ["O", 0.2207, 0.7952, 0.9146], ["Si", 0.9813, 0.6335, 0.8598], ["O", 0.3694, 0.3774, 0.8938], ["Si", 0.0952, 0.2037, 0.9337], ["Si", 0.0394, 0.301, 0.7407], ["O", 0.529, 0.1508, 0.9122], ["Si", 0.1687, 0.5573, 0.6845], ["Si", 0.3919, 0.2857, 0.4809]]}, "definitions": "The barrier for holes is the channel's valence edge less the insulator's, and that for electrons is the insulator's conduction edge less the channel's. By our own rule, the glass's valence edge passes over one filled level for every 20 anions, which in oxides usually puts it 0.2 to 0.7 eV under the highest, and with nitrogen can put it further. Its conduction edge passes over up to as many empty levels that are spread over fewer than ten atoms.", "run_times": ["r²SCAN and HSE06 on the channel's crystal in our DFT code (8 atoms): 9 s on 16 vCPUs (AMD EPYC).", "melt, quench and vibrations of the glass with PET-MAD, 6 runs (125 atoms): 1,807 to 3,124 s each on 4 vCPUs (AMD EPYC).", "r²SCAN relaxation of the glass in our DFT code, 5 runs (125 atoms): 89 to 434 s each on 16 vCPUs (AMD EPYC).", "levels of the glass in our DFT code, once with HSE06 and twice with dielectric-dependent PBE0, 5 runs (125 atoms): 281 to 481 s each on 16 vCPUs (AMD EPYC, Intel Xeon).", "r²SCAN relaxation of the glass in our DFT code, with no result: 279 s on 16 vCPUs (AMD EPYC).", "melt and quench of the insulator on the channel with PET-MAD, 10 runs (250 atoms): 589 to 2,887 s each on 16 vCPUs (AMD EPYC, Intel Xeon).", "r²SCAN relaxation of the stack in our DFT code, 10 runs (250 atoms): 67 to 218 s each on 16 vCPUs (AMD EPYC, Intel Xeon)."]}